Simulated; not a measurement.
{"formula": "LaY3Ru", "space_group": "Cm", "property": "orbital make-up of the electronic states", "method": {"name": "r²SCAN, with Löwdin's projections of the states", "program": "our DFT code", "known_error": "In our tests on 61 crystals, our DFT code and VASP agreed within 0.05 eV on a centre and 1 point on a share nine times in ten, but another choice of orbitals often changes a share by 10 to 60% of itself, and typically moves a centre by 0.1 eV, or by 0.3 for an early metal's d and 0.7 for a metal's p."}, "notes": ["Our DFT code projects the states on free atoms' orbitals, made orthogonal by Löwdin's method, and our own script averages over energy, so counts and shares are approximate.", "A shell's centre is the mean energy of the middle 80% of its filled states, over all its element's atoms, and its marks are the means around their 10% and 90% points. Its count includes its share of the bonds, so a formally empty shell has one too.", "Energies are from the Fermi level, and states are counted down to −12 eV, or −17 for La 5d and Y 4d. A shell may have gaps between its marks, so its centre is a mean and needn't be a level. Weight in a distant band can pull a mark far out, and the centre too.", "Densities of states are of both spins, and are converged to about 5%, except beside narrow peaks and in dips. Those at the Fermi level are averaged over about 0.1 eV, so beside a steep edge they take in its tail.", "The rest of the states lies in shells that aren't named, such as most elements' outer s, or in no orbital, as between the atoms. Most metals' empty p shells aren't projected on, so their neighbours' counts and shares take in part of that weight.", "The d shells of La and Y are wide enough to take in part of the neighbours' states, so their weight in the filled states and at the Fermi level can be too high.", "The f shell of La is empty in the free atom, so its count is mixed in from other states, and its weight in the filled states and at the Fermi level depends much on the projection."], "caution": "The crystal's structure or ground state is in some doubt; see the notes after the results.", "values": {"filled_shells": {"La 5d": {"electrons_per_atom": 2.4, "centre_eV": -1.49, "lower_mark_eV": -2.8, "upper_mark_eV": -0.3}, "La 4f": {"electrons_per_atom": 0.2, "centre_eV": -1.3, "lower_mark_eV": -2.5, "upper_mark_eV": -0.2}, "Y 4d": {"electrons_per_atom": 1.9, "centre_eV": -1.34, "lower_mark_eV": -2.6, "upper_mark_eV": -0.2}, "Ru 4d": {"electrons_per_atom": 7.5, "centre_eV": -2.03, "lower_mark_eV": -2.7, "upper_mark_eV": -1.1}}, "states_at_the_fermi_level_per_eV_per_atom": 0.83, "mean_states_per_eV_per_atom_in_ranges_from_the_fermi_level": {"−1.5 to 0 eV": 0.91, "−0.3 to 0 eV": 0.95, "0 to 0.3 eV": 1.03, "0 to 1.5 eV": 1.3}, "shares_at_the_fermi_level_percent": {"Y 4d": 57, "La 5d": 20, "Ru 4d": 8, "La 4f": 2, "the rest": 14}, "states_at_the_fermi_level_per_eV_per_atom_of_its_element": {"La 5d": 0.81, "La 4f": 0.08, "Y 4d": 0.79, "Ru 4d": 0.32}}, "structure": {"cell": {"a": 12.226, "b": 3.93, "c": 13.228, "beta": 112.29}, "sites": [["La", "2a", 0, 0, 0], ["La", "2a", 0.0979, 0, 0.2818], ["Y", "2a", 0.1038, 0, 0.6116], ["Y", "2a", 0.2323, 0, 0.8831], ["Y", "2a", 0.4197, 0, 0.3756], ["Y", "2a", 0.4429, 0, 0.7464], ["Y", "2a", 0.7767, 0, 0.1364], ["Y", "2a", 0.7803, 0, 0.516], ["Ru", "2a", 0.4246, 0, 0.1069], ["Ru", "2a", 0.7764, 0, 0.7353]], "relaxed_in": "r²SCAN", "starting_structure": "a calculated one from the Open Quantum Materials Database"}, "ground_state": {"method": "r²SCAN", "program": "our DFT code", "energy_above_hull_meV_per_atom": 65, "magnetic_order": "ferromagnetic", "kind_of_order_is_decided_in_this_method": false}, "notes_on_the_results": {"notes": ["Within 1.5 eV of the Fermi level the density of states, per eV and atom and averaged over about 0.1 eV, is highest (1.54) at +1.15 eV. Within 1.5 eV of the Fermi level it is lowest (0.80) at −1.15 eV.", "The remaining notes are on the crystal's structure and ground state.", "The magnetic order is undecided, since the lowest states are too close to rank with confidence. DFT often gives a metal weak moments that the real one lacks, so this one's may not be real."]}, "run_times": {"this_property": ["Our DFT code, r²SCAN single point with density of states, 2 runs (10 atoms, 10×10×10 k-mesh, 18×18×18 k-mesh for the density of states, spin-polarised): 24 to 25 min each on 16 vCPUs (AMD EPYC).", "Our DFT code, r²SCAN single point with density of states, 2 runs (10 atoms, 15×15×15 k-mesh, 18×18×18 k-mesh for the density of states, spin-polarised): 32 to 39 min each on 32 vCPUs (AMD EPYC).", "Together these used 51 vCPU-hours."]}}